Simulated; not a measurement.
{"formula": "AgZn2InS4", "space_group": "I-42m", "property": "point defect", "of": {"defect": "Zn vacancy"}, "method": {"name": "HSE06 supercell at one k-point, with the atoms held where r²SCAN left them after a search in PBEsol, and corrected for its size", "program": "VASP 6.6.1, with our DFT code for the band gap and the permittivities, and pydefect 0.10.1 for the correction"}, "notes": ["Charges from +2 to −2 were calculated, in a supercell of 48 atoms whose images lie 10.5 Å apart. There, at one mean-value k-point, away from Γ, VASP relaxed 27 defect structures with PBEsol, and then, with r²SCAN, the best at each charge that the defect held. A relaxation stops, often at its first step in the second functional, once it is predicted to gain under 4 meV more in the first or 8 meV in the second, and that gain is counted. One that runs out of steps may have up to 50 meV left. The size correction (after Kumagai and Oba) uses a static permittivity of 9.1 to 9.3 by axis.", "VASP then ran HSE06 on six of the defect's structures and on the perfect cell, with the atoms held. Those are the states that were stable in r²SCAN or might become so, and the hybrid hasn't tested any other charge. The valence-band top is the perfect cell's highest level, moved by r²SCAN's step from its k-point to the true top, and the gap of 2.2 eV is HSE06's by our DFT code.", "Only the nearest neighbours are listed, so longer bonds may be left out.", "The remaining notes are on the crystal's structure and ground state.", "r²SCAN puts Cu's and Ag's filled d levels too high, so such a compound's gap is typically 0.6 to 1.1 eV too narrow, and can close."], "caution": "Some of these results are doubtful; see the notes after them.", "structure": {"cell": {"a": 5.588, "c": 11.236}, "sites": [["Ag", "2a", 0, 0, 0], ["Zn", "4d", 0, 0.5, 0.25], ["In", "2b", 0, 0, 0.5], ["S", "8i", 0.2455, 0.2455, 0.3637]], "relaxed_in": "r²SCAN", "starting_structure": "a calculated one, made by putting other elements into a structure from the Materials Project or the Crystallography Open Database and relaxing it with the learned potential PET-OMat"}, "values": {"host_band_gap_eV": 2.18, "stable_charges": [2, 0, -2], "further_charges_may_be_stable": true, "transition_levels": [{"charges": "+2/0", "above_valence_band_eV": 0.34, "below_conduction_band_eV": 1.84}, {"charges": "0/-2", "above_valence_band_eV": 0.86, "below_conduction_band_eV": 1.32}]}, "ground_state": {"method": "r²SCAN", "program": "our DFT code", "energy_above_hull_meV_per_atom": 18, "magnetic_order": "none"}, "notes_on_the_results": {"notes": ["As the Fermi level rises through the gap, the defect's charge goes from +2 to 0, then −2. (+2/0) lies 0.34 eV above the valence-band top and 1.84 eV below the conduction-band bottom. It takes more than one electron at once (negative U), and there the charge +1 lies 0.67 eV higher. (0/−2) lies 0.86 eV above the valence-band top and 1.32 eV below the conduction-band bottom. It takes more than one electron at once, but there the charge −1 lies 0.04 eV higher, so near that a negative U isn't shown.", "Counting from the valence-band top, the study from r²SCAN's energies, in the same gap, has (+2/0) at 0.24 eV; (0/−1) at 0.40 eV; (−1/−2) at 1.05 eV.", "At a charge of −2, its 4 nearest S (at first 2.35 Å away) move about 0.05 Å inwards. At a charge of 0, one S atom nearby moves 1.0 Å towards the site, and then has 1 S at 2.09 Å, 1 In at 2.50 Å and 1 Ag at 2.53 Å, while one other S atom moves 0.9 Å towards the site. At a charge of +2, one S atom nearby moves 2.2 Å, into the empty site, and then has 2 S at 2.10 Å.", "At a charge of +2 at least one starting structure didn't settle, or rearranged the whole cell, and is left out. At a charge of 0 or above, the vacancy's holes can bond the anions around it in many ways. So further starting structures brought those anions together, or moved one towards the empty site. The most promising new structures, if any, were also relaxed in r²SCAN, and count where it finds them clearly lower. A still lower one isn't ruled out.", "The study in r²SCAN has these doubts, which the hybrid hasn't tested. With the Fermi level at the valence-band top, In on Zn's site and a distant vacancy of In together cost 1.1 eV less, so there this vacancy may turn into such a pair."], "on_the_method": {"known_error": "This sort of defect wasn't checked systematically, but donors' levels deeper than 0.1 eV were 0.3 eV from measured ones on average, and anion vacancies' 0.5 eV."}}, "run_times": {"this_property": ["Our DFT code, r²SCAN single point (8 atoms, 75 k-points): 9 s on 4 vCPUs (AMD EPYC).", "Our DFT code, HSE06 single point (8 atoms, 75 k-points): 25 s on 16 vCPUs (AMD EPYC).", "Our DFT code, r²SCAN single point with band energies (8 atoms, 147 k-points, bands at 4 k-points): 10 s on 4 vCPUs (AMD EPYC).", "Our DFT code, r²SCAN DFPT Γ-point phonons, permittivity and Born charges with their ground state (8 atoms, 5×5×5 k-mesh, 7×7×7 k-mesh for the density and further k-points of its own for the field's response): 28 s on 16 vCPUs (AMD EPYC).", "pydefect, finite-size charge corrections, 39 runs: 2 to 3 s each on 4 vCPUs, summing to 90 s.", "Its runs, timed or not, include those on the perfect crystal, and the semilocal search for the defect's structures."]}}